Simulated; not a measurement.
{"material": "amorphous Co₆₈Si₂₀B₁₂", "nominal_atomic_percent": {"B": 12.0, "Co": 68.0, "Si": 20.0}, "how_its_cells_were_made": "The learned potential PET-OMat-S 1.0 cooled 4 melts of about 100 atoms (starting temperature 2200 to 2600 K) at 61 to 73 K/ps, with its pressure corrected to DFT's, to 45% of their starting temperature, and then to 300 K in a few ps. VASP, in r²SCAN at one k-point, with collinear spin from a ferromagnetic start, then relaxed each glass's atoms and volume at 0 K. So fast a quench leaves more disorder than a real glass has, and the composition may really crystallise or unmix.", "cell": "Number 2 of 4. One cell's values scatter about the glass's.", "atoms_in_the_cell": {"B": 12, "Co": 68, "Si": 20}, "structure": {"method": "A learned potential's quench, relaxed in r²SCAN by VASP.", "cubic_cell_side_angstrom": 10.064, "positions_angstrom": {"B": [[9.05, 5.49, 0.73], [5.35, 1.2, 2.34], [0.07, 0.86, 9.22], [4.97, 8.51, 3.83], [6.4, 2.71, 9.89], [1.72, 4.79, 9.34], [0.04, 1.46, 5.74], [2.51, 4.02, 6.09], [9.55, 7.0, 8.11], [5.06, 2.48, 1.1], [4.85, 2.54, 7.3], [1.3, 5.18, 5.36]], "Co": [[9.01, 1.35, 7.52], [2.78, 2.96, 7.73], [4.38, 4.91, 6.63], [6.78, 9.99, 3.01], [0.58, 2.86, 9.39], [0.77, 9.47, 0.45], [0.92, 1.64, 1.44], [4.39, 0.42, 3.99], [4.77, 9.19, 1.94], [2.26, 1.03, 9.48], [8.19, 1.08, 4.97], [0.06, 8.53, 2.6], [4.48, 2.32, 9.3], [9.81, 4.7, 4.19], [3.49, 7.18, 7.82], [6.44, 8.8, 5.17], [6.04, 8.57, 0.06], [9.94, 9.04, 8.23], [7.64, 4.29, 0.02], [0.55, 0.49, 3.88], [8.47, 2.07, 0.01], [9.23, 3.7, 1.76], [3.18, 6.01, 0.29], [1.8, 8.49, 4.44], [3.19, 4.66, 4.36], [4.33, 2.96, 2.87], [1.45, 2.68, 5.05], [5.15, 6.5, 4.68], [8.29, 3.49, 8.01], [7.23, 6.52, 0.58], [5.67, 9.0, 7.68], [5.45, 6.39, 8.92], [3.22, 8.51, 0.13], [7.71, 7.88, 8.69], [8.18, 7.51, 6.41], [8.3, 9.89, 9.71], [3.99, 8.7, 5.79], [9.57, 5.54, 6.54], [8.79, 0.75, 2.07], [1.46, 6.21, 3.38], [6.88, 2.75, 1.92], [6.53, 1.35, 8.24], [1.91, 5.36, 7.41], [2.67, 3.37, 0.51], [6.47, 7.42, 2.85], [9.91, 7.18, 4.71], [5.27, 4.46, 0.67], [5.99, 3.95, 8.26], [7.55, 3.73, 4.01], [1.02, 7.49, 6.72], [0.48, 3.46, 7.13], [2.84, 6.65, 5.5], [9.51, 7.45, 0.22], [6.96, 5.11, 6.14], [6.25, 0.84, 0.63], [2.35, 9.5, 2.42], [6.52, 2.72, 6.16], [1.55, 3.68, 2.77], [3.6, 1.06, 1.29], [3.63, 7.23, 2.97], [1.42, 7.1, 9.09], [9.95, 9.5, 5.95], [3.97, 2.49, 5.47], [3.75, 0.76, 7.4], [1.27, 1.08, 7.36], [9.83, 5.19, 8.97], [0.93, 5.27, 1.07], [8.99, 6.41, 2.49]], "Si": [[3.84, 4.65, 8.82], [8.75, 3.27, 5.81], [7.01, 5.07, 2.28], [8.52, 8.97, 4.16], [1.65, 7.44, 1.4], [2.3, 9.11, 8.08], [5.01, 6.88, 1.15], [2.41, 0.45, 5.48], [4.57, 0.03, 9.37], [7.96, 8.59, 1.52], [9.64, 2.46, 3.57], [5.55, 0.63, 6.09], [7.76, 9.67, 7.07], [2.51, 1.67, 3.3], [7.68, 5.72, 8.19], [6.18, 1.9, 4.08], [7.73, 6.27, 4.44], [3.35, 4.98, 2.18], [5.41, 4.21, 4.62], [5.72, 7.0, 6.73]]}}, "density": {"method": "The volume that VASP's r²SCAN gave after the learned potential's quench.", "known_error": "Against 31 measured amorphous metals it was 3% high on average, and its root-mean-square error in a change was 9%.", "g_per_cm3": 7.66}}